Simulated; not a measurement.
{"formula": "C4H12Si", "space_group": "Pnma", "property": "refractive index and optical absorption", "method": {"name": "r²SCAN+rVV10 by independent particles, moved to HSE06's gap, without excitons, local fields, phonons or spin–orbit coupling", "program": "dft", "known_error": "In our tests on three crystals of molecules or rare-gas atoms the refractive index was 6 to 9% too high, partly because their relaxed cells are denser than the measured ones."}, "notes": ["The onsets rest on HSE06's gap, which is too narrow in such crystals, and leave out excitons, which lower a real edge and so take back much of that error, or reverse it. In our two tests, that gap lay 0.3 and 0.4 eV above the measured edge of absorption.", "The remaining notes are on the crystal's structure and ground state.", "In a crystal of molecules, the gap in r²SCAN+rVV10 was typically 35 to 45% narrower than by G₀W₀ in our tests."], "values": {"refractive_index_at_long_wavelengths": 1.54, "electronic_permittivity": 2.36, "refractive_index_at_589_nm": 1.55, "birefringence_at_long_wavelengths": 0.002, "birefringence_at_589_nm": 0.002, "abbe_number": 58, "onset_of_direct_absorption_at_1_per_μm_eV": 7.28, "onset_above_band_gap_eV": 0.07, "onset_of_direct_absorption_at_10_per_μm_eV": 8.17, "direct_absorption_at_589_nm_per_μm": 0, "efficiency_of_an_ideal_solar_cell_0.5_μm_thick_by_direct_absorption_percent": 0.0}, "structure": {"cell": {"a": 12.685, "b": 7.963, "c": 6.149}, "sites": [["Si", "4c", 0.1542, 0.25, 0.1313], ["C", "4c", 0.1516, 0.25, 0.8265], ["C", "4c", 0.2952, 0.25, 0.2223], ["C", "8d", 0.0854, 0.059, 0.2382], ["H", "4c", 0.071, 0.25, 0.7633], ["H", "4c", 0.3015, 0.25, 0.3996], ["H", "8d", 0.003, 0.0576, 0.1869], ["H", "8d", 0.0864, 0.0578, 0.416], ["H", "8d", 0.1218, 0.5574, 0.1812], ["H", "8d", 0.163, 0.6398, 0.6611], ["H", "8d", 0.1918, 0.1392, 0.7621]], "relaxed_in": "r²SCAN+rVV10", "starting_structure": "a calculated one from the Materials Project"}, "ground_state": {"method": "r²SCAN+rVV10", "program": "dft", "energy_above_hull_meV_per_atom": 32, "magnetic_order": "none"}, "notes_on_the_results": {"notes": ["Every transition is moved up by 0.99 eV, which makes the least direct gap 7.21 eV, as in HSE06. That is also its band gap.", "The transition across r²SCAN+rVV10's least direct gap, at Γ, is allowed: its Kane energy 2|p|²/m is 1.27 eV, as a mean over polarisations (3.8 along a, 0.00 along b and 0.00 along c). Another strong transition lies only 0.09 eV higher, and isn't counted.", "Some polarisation reaches 1 per μm at 7.22 eV, and at 7.30 eV all of them do, a spread of 0.08 eV. By axis, it is first reached at 7.22 eV along a, 7.30 eV along b and 7.30 eV along c.", "Up to 14 eV, the mean ε₂, smoothed by 0.1 eV, has peaks of 2.2 at 9.2 eV and 4.4 at 11.6 eV."]}, "run_times": {"this_property": ["HSE06 single point with band energies (68 atoms, 12 k-points, bands at 6 k-points): 27 s on 16 vCPUs (AMD EPYC).", "r²SCAN+rVV10 single point with independent-particle optics (68 atoms, 36 k-points, 18-point k-mesh for the optics, 229 bands, k·p interpolation between the k-points): 25 s on 16 vCPUs (AMD EPYC).", "r²SCAN+rVV10 single point with independent-particle optics (68 atoms, 36 k-points, 1 k-point for the optics, 115 empty bands): 25 s on 16 vCPUs (AMD EPYC).", "Together these used 21 vCPU-minutes."]}}